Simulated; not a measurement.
{"molecule": "ScOCl", "what": "The cross section and rate for the ionisation of chlorooxoscandium by electrons, with its polarisability, in the gas", "formula": "ClOSc", "about": "Each species is calculated as one molecule in vacuum, in its lowest form found. Molecules are chosen to fill series, and some have never been made.", "series": ["The ions of MOCl, in the gas", "The ions of Sc(O)X, in the gas"], "method": {"structure": "The lowest form found of the neutral, a singlet, from starts that the learned potential OrbMol-v2 proposed. It was relaxed in ωB97X-D3(BJ), in PySCF.", "cross_section": "The binary-encounter-Bethe (BEB) model of Kim and Rudd (Phys. Rev. A 50, 3954), a formula with no fitted constant, on the binding and kinetic energies of Hartree–Fock orbitals from PySCF 2.15.1. Those are in def2-TZVP. The level with the largest share (88%) of the orbital that ωB97X-D3(BJ)'s ion lacks is moved to ωB97M-V's vertical ionisation energy, as is any that lies above that, and the others keep Hartree–Fock's energies, which are often too deep. The rates depend strongly on those levels, so they're rougher than the peak. It's the total over all the ions that a collision gives, but leaves out excitation followed by autoionisation. Orbitals of like energies are listed together. Atoms beyond Ne have that basis uncontracted, and SBKJC core potentials, after Huo and Kim (Chem. Phys. Lett. 319, 576). Ionisation from those cores is left out.", "on_G₀W₀'s_levels": "The same sum, on ωB97X-D3(BJ)'s orbitals in that basis, with their binding energies from PySCF's G₀W₀ (density-fitted, by analytic continuation), and with no level moved. Each estimates a band of the photoelectron spectrum, without spin–orbit coupling, though beyond about 20 eV a real band often breaks up into satellites. Levels that DFT puts deeper than 40 eV only keep DFT's energies, and are marked so. A level's make-up is Löwdin's, in the free atoms' orbitals.", "dipole_and_polarisability": "ωB97M-V without its VV10 term, in PySCF, with all electrons in x2c-TZVPPall and diffuse functions. The polarisability is the electronic part alone, from the dipole in small static fields."}, "checks_against_measurements": ["On 1 measured peak cross section of a transition metal's compound, BEB on Hartree–Fock's levels is off by 0.30 Å² (2.0%), but that is too few to judge. BEB on G₀W₀'s levels is off by 9.7%.", "The rates, and the cross sections away from the peak, aren't checked.", "On 23 measured first photoelectron bands of transition metals' compounds (mostly closed shells), G₀W₀ is off by a mean of 0.25 eV (2.6%) and at most 0.7 eV, which passes the limit of 5% that was set beforehand. Their deeper levels aren't checked.", "On 16 measured polarisabilities (of hydrides, halides, three metallocenes and OsO4), ωB97M-V is off by a mean of 0.31 Å³ (3.6%), which passes the limit of 6% that was set beforehand, as do its trends. It had no case like this one, so this counts as unchecked."], "vertical_ionisation_energy_eV": {"ωB97M-V": 10.25, "PBE0-D3(BJ)": 9.99, "r²SCAN-D4": 9.83, "B2GP-PLYP-D3(BJ)": 10.51, "CCSD(T)": 10.4}, "Hartree–Fock_orbitals_[binding_eV,kinetic_eV,electrons]": [[11.3, 48.4, 2, "moved to the ionisation energy"], [11.5, 50.8, 4], [11.9, 27.3, 2], [12.1, 37.4, 2], [13.0, 31.5, 2], [28.0, 16.3, 2], [30.4, 82.0, 2], [44.2, 56.7, 4], [45.2, 54.5, 2], [71.8, 32.1, 2], [557.1, 794.6, 2]], "BEB_cross_section_Å²": {"12 eV": 0.239, "15 eV": 1.61, "20 eV": 3.67, "30 eV": 6.11, "50 eV": 8.06, "70 eV": 8.54, "100 eV": 8.37, "200 eV": 6.75, "500 eV": 4.03, "1000 eV": 2.46}, "its_peak": {"eV": 76, "Å²": 8.55}, "BEB_rate_coefficient_for_Maxwellian_electrons_m³_per_s": {"kT = 2 eV": {"value": 2.2e-16, "with_the_methods'_highest_and_lowest_ionisation_energies": [2.1e-16, 2.4e-16]}, "kT = 3 eV": {"value": 1.9e-15, "with_the_methods'_highest_and_lowest_ionisation_energies": [1.9e-15, 2.1e-15]}, "kT = 5 eV": {"value": 1.3e-14, "with_the_methods'_highest_and_lowest_ionisation_energies": [1.2e-14, 1.3e-14]}, "kT = 10 eV": {"value": 6.3e-14, "with_the_methods'_highest_and_lowest_ionisation_energies": [6.2e-14, 6.4e-14]}}, "on_G₀W₀'s_levels": {"G₀W₀_levels_[binding_eV,kinetic_eV,electrons,make-up]": [[10.3, 55.6, 2, "55% O 2p, 35% Cl 3p"], [10.8, 54.8, 2, "71% O 2p"], [10.9, 42.8, 2, "49% O 2p, 42% Cl 3p"], [11.3, 35.8, 4, "60% Cl 3p, 24% O 2p"], [12.0, 32.7, 2, "71% Cl 3p"], [23.3, 17.3, 2, "90% Cl 3s"], [25.8, 83.1, 2, "79% O 2s"], [39.1, 55.5, 6, "96% Sc 3p"], [61.5, 31.8, 2, "98% Sc 3s", "DFT's"], [521.2, 793.9, 2, "100% O 1s", "DFT's"]], "BEB_cross_section_Å²": {"12 eV": 0.468, "15 eV": 2.06, "20 eV": 4.21, "30 eV": 6.84, "50 eV": 8.94, "70 eV": 9.43, "100 eV": 9.21, "200 eV": 7.39, "500 eV": 4.39, "1000 eV": 2.68}, "its_peak": {"eV": 74, "Å²": 9.44}, "BEB_rate_coefficient_for_Maxwellian_electrons_m³_per_s": {"kT = 2 eV": 2.9e-16, "kT = 3 eV": 2.4e-15, "kT = 5 eV": 1.5e-14, "kT = 10 eV": 7.2e-14}, "agreement": "Its first level, at 10.35 eV, is 1% above ωB97M-V's vertical ionisation energy. Its peak is 10% above that on Hartree–Fock's levels, and its rate at kT = 3 eV is 25% above theirs."}, "in_ωB97M-V": {"dipole_moment_D": 5.87, "mean_polarisability_Å³": 6.81}, "atoms_in_ωB97X-D3(BJ)_Å": "Sc 0.000 0.000 0.000; O -1.556 -0.278 0.503; Cl 1.373 -1.302 -1.420", "run_times": ["ωB97X-D3(BJ) relaxations of a neutral species, with its vibrations, and its single points in four functionals and with spin–orbit coupling, and its ions at that structure, its Hartree–Fock orbitals and its dipole in small fields, in PySCF (3 atoms): 182 s on 4 vCPUs (AMD EPYC).", "ωB97X-D3(BJ) single points of a neutral and its cation, with the neutral's Hartree–Fock orbitals and G0W0 levels, in PySCF (3 atoms): 26 s on 4 vCPUs (AMD EPYC)."]}